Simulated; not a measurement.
{"formula": "YAgAu", "space_group": "I4mm", "property": "optical response and colour of a metal", "method": {"name": "r²SCAN", "program": "dft", "known_error": "In our tests on 21 metals, its reflectance near 633 nm missed the measured one by 4 percentage points in the median, but by 19 to 28 in copper, TiN and AuAl₂, and in an earlier test by 38 in VN."}, "notes": ["The spectrum is that of independent particles, without local fields or spin–orbit coupling. The free electrons' damping isn't calculated, but taken as 0.1 eV. The transitions between bands are smeared by 0.1 eV, and their lifetimes, which would smooth peaks and dips, are left out.", "A reflectance is a flat surface's at normal incidence, and the colour is that of its mirror reflection in daylight. They and ε are means over polarisations. The film is free-standing and has that mean ε, and the sunlight is AM1.5G. The sphere is far smaller than the wavelength, and a value for a range is a mean over photon energy.", "r²SCAN puts the filled d bands of Ag and Au too high, so any transitions from them begin too low, in a true metal by some tenths of an eV.", "The lowest plasmon is taken as the first energy at which ε₁ rises through zero with an ε₂ under 2, or under 5 if that zero is sharp. The strongest peak of energy loss can lie far higher. Over 8 eV ε₁ often grazes zero, so the plasmon can be many eV wide, and another zero could have counted. Its energy hasn't been tested against measurement."], "values": {"unscreened_plasma_energy_of_free_electrons_eV": 4.66, "least_unscreened_plasma_energy_over_polarisations_eV": 4.6, "polarisation_of_plasmon_and_onset": "none, as they are those of the mean ε", "lowest_plasmon_eV": 10.81, "interband_onset_eV": null, "reflectance_percent": {"450 nm": 48, "550 nm": 55, "633 nm": 54, "650 nm": 55}, "permittivity_at_633_nm": {"ε1": 0.77, "ε2": 21}, "interband_ε2": {"0.5 eV": 6.8, "0.75 eV": 7.5, "1 eV": 8.6, "1.25 eV": 13, "1.5 eV": 18, "2 eV": 21, "3 eV": 10, "5 eV": 6.6}, "colour_CIELAB": {"L*": 78, "a*": -2, "b*": 5, "C*": 5}, "sunlight_absorbed_by_an_opaque_piece_percent": 48, "daylight_through_a_10_nm_film_percent": 25, "width_of_hyperbolic_range_eV": 0.0, "absorption_of_a_small_sphere_in_water_um2_per_um3": {"400 to 700 nm": 18, "700 to 1350 nm": 6.0}, "mean_interband_ε2_from_800_to_2500_nm": 11}, "structure": {"cell": {"a": 3.727, "c": 9.07}, "sites": [["Y", "2a", 0, 0, 0], ["Ag", "2a", 0, 0, 0.3262], ["Au", "2a", 0, 0, 0.6605]], "relaxed_in": "r²SCAN", "starting_structure": "a calculated one from the Open Quantum Materials Database"}, "ground_state": {"method": "r²SCAN", "program": "dft", "energy_above_hull_meV_per_atom": 0, "magnetic_order": "none"}, "notes_on_the_results": {"notes": ["The free electrons' plasma energy is 4.66 eV (4.7 across c and 4.6 along c). The mean ε₁ first rises through zero at 0.98 eV, but with an ε₂ of 11 that is too damped to count as a plasmon. The lowest zero that is sharp, or has little loss, is the plasmon at 10.81 eV. By axis, the lowest plasmons are: none under 8 eV (a zero at 0.97 eV is too damped) across c and 3.51 eV (a zero at 0.98 eV is too damped) along c.", "Up to 8 eV, the mean ε₂ of the transitions between bands has local peaks of 26 at 1.8 eV and 8.5 at 6.3 eV. It is already over 1 at 0.3 eV, the lowest energy that is looked at, so no onset is given. A clear window, in which it stays under 1 just above the plasmon, is looked for only where the plasmon lies under 5 eV.", "At 633 nm, by axis, ε is −0.70 + 23i across c and 3.7 + 18i along c. Depending on the polarisation, it reflects 57% across c and 49% along c, a contrast of 8 points.", "Between 0.5 and 5 eV, a small sphere of it in water absorbs with its most prominent peak at 3.32 eV, where its cross-section for each volume is 44 μm² per μm³ and ε is −3.0 + 4.9i for the polarisation that absorbs most. By 5 eV that cross-section has risen further, to 70. The sphere's plasmon needs ε₁ near −3.5 and a small ε₂.", "From 4.16 eV to 5.24 eV, ε₁ is negative for one polarisation and positive for another, and that is the widest of several such stretches. But to count as hyperbolic it has to be larger in size than ε₂ in both, and no such range is 0.05 eV wide. Within that stretch it comes nearest at 4.52 eV, where ε is −1.3 + 7.4i across c and 2.1 + 6.9i along c."]}, "run_times": {"this_property": ["r²SCAN single point with independent-particle optics (3 atoms, 972 k-points, 486-point k-mesh for the optics, 49 bands, k·p interpolation between the k-points): 34 s on 4 vCPUs (AMD EPYC)."]}}